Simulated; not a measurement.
{"formula": "TaNb2W", "space_group": "P2/m", "property": "orbital make-up of the electronic states", "method": {"name": "r²SCAN, with Löwdin's projections of the states", "program": "our DFT code", "known_error": "In our tests on 61 crystals, our DFT code and VASP agreed within 0.05 eV on a centre and 1 point on a share nine times in ten, but another choice of orbitals often changes a share by 10 to 60% of itself, and typically moves a centre by 0.1 eV, or by 0.3 for an early metal's d and 0.7 for a metal's p."}, "notes": ["Our DFT code projects the states on free atoms' orbitals, made orthogonal by Löwdin's method, and our own script averages over energy, so counts and shares are approximate.", "A shell's centre is the mean energy of the middle 80% of its filled states, over all its element's atoms, and its marks are the means around their 10% and 90% points. Its count includes its share of the bonds, so a formally empty shell has one too.", "Energies are from the Fermi level, and states are counted down to −17 eV. A shell may have gaps between its marks, so its centre is a mean and needn't be a level. Weight in a distant band can pull a mark far out, and the centre too.", "Densities of states are of both spins, and are converged to about 5%, except beside narrow peaks and in dips. Those at the Fermi level are averaged over about 0.1 eV, so beside a steep edge they take in its tail.", "The rest of the states lies in shells that aren't named, such as most elements' outer s, or in no orbital, as between the atoms. Most metals' empty p shells aren't projected on, so their neighbours' counts and shares take in part of that weight.", "These states are calculated without spin–orbit coupling, which would split Ta 5d and W 5d."], "caution": "The crystal's structure or ground state is in some doubt; see the notes after the results.", "structure": {"cell": {"a": 2.829, "b": 4.653, "c": 5.373, "beta": 100.77}, "sites": [["Ta", "1a", 0, 0, 0], ["Nb", "2n", 0.2609, 0.5, 0.7464], ["W", "1g", 0.5, 0, 0.5]], "relaxed_in": "r²SCAN", "starting_structure": "a calculated one from the Alexandria database"}, "values": {"filled_shells": {"Ta 5d": {"electrons_per_atom": 4.0, "centre_eV": -1.83, "lower_mark_eV": -3.8, "upper_mark_eV": -0.4}, "Nb 4d": {"electrons_per_atom": 4.3, "centre_eV": -1.84, "lower_mark_eV": -3.8, "upper_mark_eV": -0.4}, "W 5d": {"electrons_per_atom": 4.9, "centre_eV": -2.0, "lower_mark_eV": -3.7, "upper_mark_eV": -0.5}}, "states_at_the_fermi_level_per_eV_per_atom": 1.02, "mean_states_per_eV_per_atom_in_ranges_from_the_fermi_level": {"−1.5 to 0 eV": 1.31, "−0.3 to 0 eV": 1.16, "0 to 0.3 eV": 0.89, "0 to 1.5 eV": 0.51}, "shares_at_the_fermi_level_percent": {"Nb 4d": 46, "Ta 5d": 24, "W 5d": 15, "the rest": 14}, "states_at_the_fermi_level_per_eV_per_atom_of_its_element": {"Ta 5d": 1.0, "Nb 4d": 0.95, "W 5d": 0.62}}, "ground_state": {"method": "r²SCAN", "program": "our DFT code", "energy_above_hull_meV_per_atom": 31, "magnetic_order": "none"}, "notes_on_the_results": {"notes": ["Within 1.5 eV of the Fermi level the density of states, per eV and atom and averaged over about 0.1 eV, is highest (1.60) at −0.45 eV. It stays above half of that from −2.12 to +0.23 eV, which reaches beyond those 1.5 eV. Within 1.5 eV of the Fermi level it is lowest (0.34) at +0.85 eV.", "The remaining notes are on the crystal's structure and ground state.", "Another structure of this formula, one from OQMD in space group F-43m, lies 11 meV per atom below the crystal."]}, "run_times": {"this_property": ["Our DFT code, r²SCAN single point with density of states (4 atoms, 728 k-points, 4,368-point k-mesh for the density of states): 13 s on 16 vCPUs (AMD EPYC)."]}}